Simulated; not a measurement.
{"formula": "BaSr10Ca6", "space_group": "P-31m", "property": "relaxed structure and formation energy", "method": {"name": "r²SCAN", "program": "dft", "known_error": "On alloys and other crystals with few anions or none in our tests, it missed measured formation enthalpies by 0.05 eV per atom and volumes by 1.5% on average. Its competing phases and elements may have used any of our builds. Put on one zero, their energies agreed within 0.13 meV per atom in nine of ten, but about one magnetic run in fifty ended in another state."}, "notes": ["A learned potential took the relaxation's first steps, and DFT finished it. No distortion of lower symmetry was looked for, except any that an order of spins or orbitals brings, so the crystal may be unstable against one.", "The hull is built from a list of measured and predicted phases of these elements, in the same method. Most of those were relaxed by a learned potential and then loosely by DFT, which in a few left the potential's cell as it was.", "The states at the Fermi level are averaged over about 0.1 eV.", "A label such as Sr1 counts that element's sites, in the structure's order.", "The formation energy is relative to bcc Ba, fcc Sr (ferromagnetic in r²SCAN, unlike the real metal; the moments lower that metal by about 8 meV per Sr atom) and fcc Ca.", "Our list of phases has no other structure of this formula, so none was compared."], "caution": "Some of these results are doubtful; see the notes after them.", "values": {"formation_energy_eV_per_atom": 0.05, "energy_above_hull_meV_per_atom": 61, "cohesive_energy_eV_per_atom": 1.86, "band_gap_eV": 0.0, "states_at_fermi_level_per_eV_per_atom": 0.87, "unenhanced_sommerfeld_coefficient_mJ_per_K2_per_mol_of_atoms": 2.06, "density_g_per_cm3": 2.29, "volume_Å3_per_atom": 53.43, "magnetic_order": "ferromagnetic", "kind_of_order_is_decided_in_this_method": false, "net_moment_μB_per_formula_unit": 1.03, "dimensions_of_bonding": 3, "is_polar": false, "nearest_neighbours_Å": {"Sr–Ca": 3.9, "Sr–Sr": 4.03, "Ba–Ca": 4.25}, "neighbours": {"Ba": "6 Ca at 4.25 Å and 6 Sr at 4.45 Å", "Sr1": "6 Ca at 3.90 Å and 2 Sr at 4.03 Å", "Sr2": "8 Sr (2 at 4.03 and 6 at 4.16 Å) and 6 Ca at 4.60 Å", "Sr3": "5 Ca at 4.04 to 4.10 Å, 4 Sr (2 at 4.16 and 2 at 4.38 Å) and 1 Ba at 4.45 Å", "Ca": "9 Sr (7 at 3.90 to 4.10 and 2 at 4.60 Å), 1 Ca at 4.17 Å and 1 Ba at 4.25 Å"}, "lowest_mixture_of_other_formulas": [{"formula": "Sr2Ca", "space_group": "P-3m1", "share_of_atoms": 0.869, "formation_energy_eV_per_atom": -0.01, "structure_is_from": "our own calculations"}, {"formula": "Ba13Sr2", "space_group": "P-1", "share_of_atoms": 0.068, "formation_energy_eV_per_atom": -0.022, "structure_is_from": "Alexandria"}, {"formula": "Ca", "share_of_atoms": 0.063}], "energy_above_that_mixture_meV_per_atom": 61}, "structure": {"cell": {"a": 11.408, "c": 8.059}, "sites": [["Ba", "1a", 0, 0, 0], ["Sr", "2c", "1/3", "2/3", 0], ["Sr", "2d", "1/3", "2/3", 0.5], ["Sr", "6k", 0.3081, 0, 0.3382], ["Ca", "6k", 0.3556, 0, 0.8415]], "relaxed_in": "r²SCAN", "before_relaxation": {"source": "a calculated one from the Alexandria database", "space_group": "P-31m", "cell": {"a": 11.279, "c": 7.996}, "sites": [["Ba", "1a", 0, 0, 0], ["Sr", "2c", "1/3", "2/3", 0], ["Sr", "2d", "1/3", "2/3", 0.5], ["Sr", "6k", 0.3104, 0, 0.337], ["Ca", "6k", 0.3538, 0, 0.8431]]}}, "notes_on_the_results": {"notes": ["The magnetic order is undecided, since the runs disagree on how the lowest states rank. DFT often gives a metal weak moments that the real one lacks, so this one's may not be real.", "In its magnetic order, a distortion strains the crystal by up to 2.7% and shifts atoms by up to 0.07 Å, which is averaged out in the structure that is given."]}, "run_times": {"relaxation_and_ground_state": ["The learned potential PET-MAD, first guess at the structure, which DFT may not use (17 atoms): 17 s on 4 vCPUs (AMD EPYC).", "r²SCAN single point, 2 runs (17 atoms): 34 s (45 k-points, light settings) and 4.3 min (12 k-points, spin-polarised) on 4 vCPUs (Intel Xeon).", "r²SCAN single point, 8 runs (spin-polarised): from 22 s (17 atoms, 45 k-points, light settings) to 3.5 min (17 atoms, 96 k-points) on 16 vCPUs, summing to 8.8 min.", "r²SCAN relaxation, 4 runs (spin-polarised): from 78 s (17 atoms, 96 k-points, 2 steps) to 23 min (34 atoms, 48 k-points, 7 steps) on 16 vCPUs, summing to 32 min.", "r²SCAN single point with band energies (17 atoms, 96 k-points, bands at 97 k-points, spin-polarised): 1.9 min on 16 vCPUs (AMD EPYC).", "Together these used 12 vCPU-hours."]}}